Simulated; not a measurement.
{"formula": "AgMn2InTe4", "space_group": "I-42m", "property": "vacancy", "of": {"defect": "Mn vacancy", "charge": 0}, "method": {"name": "r²SCAN+rVV10 supercell, relaxed in a fixed cell", "program": "dft", "known_error": "In 25 pure metals the vacancy's energy was 0.3 eV from the measured one on average and up to 1.1 eV off, and five vacancies other than O's in compounds with a gap were 0.2 to 1.1 eV too low; no alloy or metallic compound was checked, and of magnetic compounds only two oxides, whose O vacancies were 0.3 and 0.9 eV too high."}, "notes": ["It is in an antiferromagnetic supercell of 64 atoms that repeats every 12.8 Å.", "In the compound the chemical potential of Mn is at most its element's, and wherever it is lower, the vacancy costs less by as much.", "Only the neutral defect was calculated, though in a crystal with a gap a charged one may cost less.", "The values leave out spin–orbit coupling.", "The remaining notes are on the crystal's structure and ground state.", "Without a U, the gap in r²SCAN+rVV10 of a compound with moments on an open d shell can be several times too narrow.", "With spin–orbit coupling a gap in r²SCAN+rVV10 is usually too narrow, so it needn't be nearer the real one than the gap without.", "r²SCAN+rVV10 can choose the wrong magnetic order, or give one to a crystal that really has none."], "structure": {"cell": {"a": 6.384, "c": 12.572}, "sites": [["Ag", "2a", 0, 0, 0], ["Mn", "4d", 0, 0.5, 0.25], ["In", "2b", 0, 0, 0.5], ["Te", "8i", 0.2485, 0.2485, 0.1302]], "relaxed_in": "r²SCAN+rVV10", "starting_structure": "a calculated one from the Materials Project"}, "values": {"formation_energy_with_its_atom_put_in_its_element_eV": 2.44, "the_same_with_no_atom_moved_eV": 2.66, "element_as": "antiferromagnetic δ-Mn (space group Im-3m, lower in r²SCAN+rVV10 than its usual form)", "change_of_net_moment_muB": 3.0}, "ground_state": {"method": "r²SCAN+rVV10", "program": "dft", "energy_above_hull_meV_per_atom": 14, "magnetic_order": "antiferromagnetic"}, "notes_on_the_results": {"notes": ["Relaxing moves the nearest atoms: 4 Te by 0.23 Å inwards.", "The crystal's gap in r²SCAN+rVV10 is 1.48 eV, and the vacancy leaves 2.0 empty states about 0.2 eV above the valence band.", "A learned potential (PET-OMat) gave DFT its first guess, and found no other low minimum by pushing the atoms around this vacancy. Three further starting structures for DFT had a new bond between two of the vacancy's anions, or one anion moved into the empty site. Those gave no clearly lower form."]}, "run_times": {"this_property": ["The learned potential PET-OMat, relaxations of a supercell with a vacancy (63 atoms, 1 defect position): 34 s on 16 vCPUs (AMD EPYC).", "r²SCAN+rVV10 relaxation in a fixed cell, 5 runs (4 k-points, spin-polarised): from 53 s (64 atoms, 4 steps) to 3.4 min (63 atoms, 11 steps) on 16 vCPUs (AMD EPYC), summing to 10 min.", "r²SCAN+rVV10 single point, 6 runs (63 atoms, spin-polarised): from 40 s (4 k-points) to 79 s (16 k-points) on 16 vCPUs (AMD EPYC), summing to 5.3 min.", "r²SCAN+rVV10 single point (8 atoms, 32 k-points, spin-polarised): 13 s on 4 vCPUs (AMD EPYC).", "r²SCAN+rVV10 single point (8 atoms, 128 k-points, spin-polarised): 20 s on 4 vCPUs (AMD EPYC).", "Together these used 4.4 vCPU-hours.", "Its runs, timed or not, include those on the perfect crystal, but not any shared ones behind its element's energy."]}}